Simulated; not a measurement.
{"formula": "NiAgSn2", "space_group": "P-3m1", "property": "electric field gradients and quadrupole couplings", "method": {"name": "r²SCAN", "program": "our DFT code", "known_error": "In our tests on 74 crystals, 83 quadrupole couplings of various elements lay typically 10% from the measured ones, and within 25% four times in five, though small ones can be far off."}, "notes": ["The gradients are for atoms at rest. Vzz is the tensor's principal value of largest size. A coupling is the size of eQVzz/h, for the isotope's tabulated quadrupole moment Q (Stone, IAEA, INDC(NDS)-0833, 2021).", "Spin–orbit coupling is left out, which can move the gradients at and beside Sn. In our tests it moved some heavy elements' by next to nothing, and Bi's in Bi₂Se₃ by over half.", "The gradient at Ni is less sure than the known error says. In our repeats of gradients over 0.3 × 10²¹ V/m² that passed our other checks, our DFT code's and VASP's sizes differed by over a quarter at 17 of 48 sites of Ni and 12 of 44 of Ir, against 4% of all others.", "The remaining notes are on the crystal's structure and ground state.", "r²SCAN puts grey tin, the reference for Sn, about 0.1 eV per atom too far below white tin, the metal (against the real difference in Mehl et al., arXiv:2010.07168). So a metal's formation energy can be about 0.1 eV too high for each Sn atom, as our fit to measured intermetallics also finds, with a wide scatter. That changes its energy above the hull only where elemental Sn is a competing phase."], "caution": "Some of these results are doubtful; see the notes after them.", "values": {"sites": {"Ni": {"Vzz_1e21_V_per_m2": -1.32, "asymmetry": 0.0, "Vzz_axis": "along c (towards a neighbouring Ag)", "isotope": "61Ni", "quadrupole_coupling_size_MHz": 5.16, "highest_NQR_line_MHz": 2.58}, "Ag": {"Vzz_1e21_V_per_m2": -9.95, "asymmetry": 0.0}, "Sn": {"Vzz_1e21_V_per_m2": 9.33, "asymmetry": 0.0}}}, "structure": {"cell": {"a": 4.106, "c": 5.429}, "sites": [["Ni", "1a", 0, 0, 0], ["Ag", "1b", 0, 0, 0.5], ["Sn", "2d", "1/3", "2/3", 0.1992]], "relaxed_in": "r²SCAN", "starting_structure": "a calculated one, made by putting other elements into a structure from the Materials Project or the Crystallography Open Database and relaxing it with the learned potential PET-OMat"}, "ground_state": {"method": "r²SCAN", "program": "our DFT code", "energy_above_hull_meV_per_atom": 41, "magnetic_order": "none"}, "notes_on_the_results": {"notes": ["By Löwdin's projections, Ni's d orbitals hold 8.95 electrons, and dxy + dx²−y² − (dxz + dyz)/2 − dz² is −0.03, with z along the axis of Vzz. These counts move charge from anions to cations, so they compare only between sites with like neighbours, and to about 0.03 electron. A positive imbalance makes Vzz more positive, but uneven p orbitals, which aren't counted, often outweigh it.", "At Ag and Sn, a coarser mesh of k-points may change the gradient by up to a quarter, or by 0.04 × 10²¹ V/m² where it is small."]}, "run_times": {"this_property": ["Our DFT code, r²SCAN single point with electric field gradients, 2 runs (4 atoms): 11 s (6,000 k-points) and 23 s (13,122 k-points) on 16 vCPUs (AMD EPYC).", "Our DFT code, r²SCAN single point (4 atoms, 3,072 k-points): 31 s on 4 vCPUs (AMD EPYC).", "Together these used 11 vCPU-minutes."]}}